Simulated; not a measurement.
{"material": "amorphous La₀.₆Zn₀.₄O₁.₃ on GaN", "family": "amorphous insulators on GaN and silicon carbide", "design": {"channel": "GaN", "host": "La", "guest": "Zn", "share": 0.4, "nitrogen": 0}, "what": "one cell of amorphous La₀.₆Zn₀.₄O₁.₃", "formula": "La28Zn19O61", "method": "Quenched from the melt with the learned potential PET-MAD, which also gave the vibrations, and relaxed with its cell in r²SCAN (our DFT code). The gap with vibrations is from one snapshot, so its difference from the gap at rest is noisy. A gap is at Γ. It passes over one filled level for every 20 anions, and up to as many empty ones that are spread over fewer than ten atoms. The optical permittivity is from r²SCAN in VASP.", "check_against_measurements": {"summary": "Barriers for holes were compared with 18 photoemission values from three groups, mostly of simple oxides on GaN. A change of insulator within one group's values was 0.63 eV off, against 1.03 eV for predicting no change, but among the metal oxides alone it was hardly better than predicting no change. Barriers for electrons failed the same check (1.6 eV off, no better than no change), and oxynitrides, the interface's own dipole and the other properties are unchecked.", "properties": {"barrier for holes": {"bar": "missed, with an error in a change of 0.63 eV, where 0.5 was allowed and predicting no change gives 1.03", "least_change_taken_as_resolved": "0.65 eV"}}, "failed": {"barrier for electrons": "an error in a change of 1.63 eV, against a bar of 0.50 and 1.60 for predicting no change"}}, "caveats": ["The hybrid's gaps of these glasses can miss those of real films by about 2 eV either way. Silica's is 9.9 eV against a measured 8.9 (Afanas'ev and Stesmans, 2000), and MgO's barriers on GaN are 2.3 eV for holes and 0.1 for electrons, against a measured 1.2 and 2.8 (Supardan and colleagues, 2019)."], "caution": "Some of these results are doubtful; see the notes after them.", "quench_ps": 15.3, "partly_crystallised": false, "density_g_cm3": 5.959, "optical_permittivity_zz": 4.125, "gap_ev": {"r2scan": 3.023, "hse06": 4.044, "dielectric_dependent_pbe0": 4.713, "dielectric_dependent_pbe0_with_vibrations": 4.633}, "cations": {"La": {"anions_around": 6.464, "median_bond_angstrom": 2.469}, "Zn": {"anions_around": 3.947, "median_bond_angstrom": 1.972}}, "largest_force_left_ev_angstrom": 0.062, "structure_from_learned_potential": {"lattice_angstrom": [[11.934, 0.0, 0.0], [0.0, 11.934, 0.0], [0.0, 0.0, 11.934]], "sites_fractional": [["O", 0.3454, 0.4915, 0.3486], ["La", 0.2407, 0.2084, 0.5329], ["O", 0.2851, 0.2329, 0.8013], ["O", 0.9905, 0.564, 0.08], ["La", 0.5897, 0.8574, 0.3125], ["La", 0.7682, 0.15, 0.2162], ["O", 0.115, 0.0505, 0.4668], ["Zn", 0.9395, 0.4687, 0.9423], ["La", 0.2901, 0.8427, 0.1216], ["O", 0.6525, 0.4742, 0.3412], ["O", 0.6446, 0.2141, 0.0772], ["Zn", 0.2651, 0.6266, 0.3829], ["La", 0.2496, 0.0088, 0.7885], ["Zn", 0.5313, 0.8002, 0.0687], ["O", 0.8988, 0.0324, 0.8766], ["O", 0.7569, 0.9485, 0.2291], ["La", 0.0901, 0.1216, 0.2901], ["La", 0.4179, 0.1009, 0.2643], ["O", 0.4381, 0.9577, 0.4014], ["O", 0.6429, 0.3762, 0.7134], ["O", 0.6161, 0.1518, 0.6013], ["O", 0.5971, 0.8523, 0.9301], ["O", 0.6029, 0.174, 0.3288], ["O", 0.3151, 0.0334, 0.6003], ["O", 0.0098, 0.4694, 0.6255], ["La", 0.993, 0.961, 0.0605], ["Zn", 0.382, 0.4356, 0.5028], ["O", 0.0591, 0.2858, 0.4491], ["O", 0.2651, 0.7216, 0.519], ["O", 0.0609, 0.1848, 0.6894], ["O", 0.6508, 0.7227, 0.1473], ["O", 0.081, 0.3815, 0.9146], ["O", 0.095, 0.9178, 0.7068], ["La", 0.7815, 0.1489, 0.6946], ["Zn", 0.5467, 0.5003, 0.7156], ["Zn", 0.9887, 0.3043, 0.6129], ["Zn", 0.8992, 0.2729, 0.4114], ["O", 0.7316, 0.6336, 0.5773], ["O", 0.8182, 0.5374, 0.8619], ["O", 0.4105, 0.1477, 0.0695], ["Zn", 0.9955, 0.7012, 0.9927], ["O", 0.1078, 0.7988, 0.0725], ["La", 0.9888, 0.2058, 0.8998], ["Zn", 0.2796, 0.3692, 0.2547], ["O", 0.2742, 0.2237, 0.3312], ["O", 0.145, 0.3548, 0.1487], ["O", 0.2329, 0.4081, 0.5612], ["O", 0.3197, 0.8111, 0.837], ["La", 0.5007, 0.5639, 0.2283], ["La", 0.077, 0.673, 0.5809], ["O", 0.6801, 0.8926, 0.4842], ["Zn", 0.1046, 0.4374, 0.4608], ["La", 0.6179, 0.2993, 0.4693], ["La", 0.795, 0.5099, 0.2027], ["O", 0.3951, 0.3972, 0.1339], ["O", 0.3864, 0.4715, 0.7598], ["La", 0.5087, 0.9954, 0.5794], ["Zn", 0.1946, 0.7021, 0.8584], ["O", 0.8702, 0.3418, 0.2695], ["La", 0.0428, 0.7224, 0.2636], ["O", 0.5555, 0.6176, 0.8281], ["O", 0.1003, 0.5806, 0.4006], ["La", 0.4786, 0.248, 0.7471], ["Zn", 0.5057, 0.292, 0.0865], ["O", 0.4354, 0.2827, 0.5399], ["O", 0.644, 0.5039, 0.0607], ["O", 0.5005, 0.5334, 0.5601], ["La", 0.7019, 0.3446, 0.9267], ["La", 0.6998, 0.6682, 0.9477], ["O", 0.1544, 0.0832, 0.9598], ["O", 0.8689, 0.3519, 0.0354], ["La", 0.384, 0.6703, 0.6617], ["O", 0.0372, 0.8071, 0.4513], ["O", 0.8901, 0.1158, 0.3689], ["O", 0.8814, 0.9864, 0.616], ["La", 0.8135, 0.4763, 0.675], ["La", 0.879, 0.9302, 0.4165], ["Zn", 0.9825, 0.3176, 0.1489], ["La", 0.5656, 0.0533, 0.9711], ["La", 0.2402, 0.9004, 0.4333], ["La", 0.924, 0.8751, 0.7787], ["O", 0.4879, 0.3333, 0.925], ["O", 0.8612, 0.802, 0.0079], ["O", 0.2463, 0.996, 0.2492], ["Zn", 0.6575, 0.7713, 0.5851], ["La", 0.1941, 0.4332, 0.7546], ["O", 0.2049, 0.6221, 0.7125], ["O", 0.2334, 0.5622, 0.9464], ["La", 0.4251, 0.5238, 0.9512], ["O", 0.0329, 0.7249, 0.8376], ["O", 0.2463, 0.7532, 0.2818], ["O", 0.4814, 0.9333, 0.1478], ["O", 0.4186, 0.6853, 0.0865], ["La", 0.2671, 0.2425, 0.9944], ["Zn", 0.0388, 0.04, 0.6097], ["O", 0.5311, 0.6884, 0.3728], ["O", 0.525, 0.8167, 0.6665], ["O", 0.8587, 0.302, 0.792], ["Zn", 0.478, 0.8554, 0.8212], ["O", 0.0036, 0.9296, 0.2481], ["O", 0.8234, 0.3027, 0.5521], ["Zn", 0.1365, 0.4861, 0.0474], ["Zn", 0.6232, 0.5855, 0.4601], ["Zn", 0.7951, 0.8034, 0.1617], ["O", 0.9687, 0.1499, 0.1213], ["O", 0.6523, 0.1663, 0.8413], ["O", 0.4532, 0.0277, 0.8076], ["O", 0.8542, 0.6897, 0.2651]]}, "structure_after_r2scan": {"lattice_angstrom": [[12.226, -0.081, 0.477], [-0.081, 11.774, 0.06], [0.477, 0.06, 11.844]], "sites_fractional": [["O", 0.3469, 0.4993, 0.3542], ["La", 0.2343, 0.2047, 0.5375], ["O", 0.2725, 0.2166, 0.8299], ["O", 0.9791, 0.5451, 0.0707], ["La", 0.5931, 0.8707, 0.3098], ["La", 0.7602, 0.1579, 0.2148], ["O", 0.111, 0.0519, 0.4688], ["Zn", 0.9344, 0.4639, 0.9308], ["La", 0.277, 0.8554, 0.1004], ["O", 0.6507, 0.4792, 0.3335], ["O", 0.6291, 0.2083, 0.0856], ["Zn", 0.2601, 0.6336, 0.3683], ["La", 0.2482, 0.9962, 0.7924], ["Zn", 0.5265, 0.805, 0.0715], ["O", 0.9382, 0.0156, 0.8979], ["O", 0.7713, 0.9547, 0.2127], ["La", 0.0896, 0.1365, 0.2982], ["La", 0.4213, 0.1115, 0.2586], ["O", 0.4347, 0.9633, 0.3946], ["O", 0.6492, 0.3767, 0.7185], ["O", 0.6018, 0.1605, 0.6097], ["O", 0.5904, 0.8508, 0.9217], ["O", 0.6059, 0.1672, 0.3355], ["O", 0.3077, 0.0296, 0.5981], ["O", 0.0127, 0.4811, 0.6348], ["La", 0.9972, 0.9552, 0.0768], ["Zn", 0.3772, 0.4231, 0.4986], ["O", 0.0439, 0.2929, 0.4658], ["O", 0.2661, 0.732, 0.5056], ["O", 0.079, 0.1813, 0.6927], ["O", 0.6428, 0.7328, 0.153], ["O", 0.0751, 0.3758, 0.9178], ["O", 0.0971, 0.9036, 0.7025], ["La", 0.7707, 0.1575, 0.6691], ["Zn", 0.5466, 0.4972, 0.7157], ["Zn", 0.9988, 0.3092, 0.6338], ["Zn", 0.8968, 0.2865, 0.4094], ["O", 0.7188, 0.6378, 0.5755], ["O", 0.8171, 0.5302, 0.8549], ["O", 0.4016, 0.1549, 0.0638], ["Zn", 0.996, 0.6933, 0.9946], ["O", 0.0964, 0.783, 0.0832], ["La", 0.98, 0.2041, 0.8839], ["Zn", 0.28, 0.381, 0.2532], ["O", 0.2717, 0.2342, 0.3332], ["O", 0.1485, 0.3603, 0.1563], ["O", 0.2296, 0.407, 0.5683], ["O", 0.316, 0.8213, 0.8752], ["La", 0.5072, 0.5703, 0.23], ["La", 0.0914, 0.6849, 0.603], ["O", 0.679, 0.9094, 0.4819], ["Zn", 0.1037, 0.4438, 0.4789], ["La", 0.6084, 0.3102, 0.47], ["La", 0.7988, 0.5121, 0.1939], ["O", 0.4062, 0.4145, 0.1405], ["O", 0.392, 0.4455, 0.7627], ["La", 0.4978, 0.0064, 0.5749], ["Zn", 0.2038, 0.703, 0.8569], ["O", 0.8737, 0.3437, 0.2584], ["La", 0.038, 0.722, 0.2837], ["O", 0.558, 0.6117, 0.8291], ["O", 0.1061, 0.5839, 0.4068], ["La", 0.4647, 0.2507, 0.757], ["Zn", 0.4949, 0.2947, 0.0796], ["O", 0.4234, 0.27, 0.5417], ["O", 0.652, 0.5081, 0.0643], ["O", 0.5091, 0.5033, 0.5524], ["La", 0.7011, 0.3431, 0.921], ["La", 0.6942, 0.6654, 0.9436], ["O", 0.1815, 0.0137, 0.9889], ["O", 0.8653, 0.3256, 0.0202], ["La", 0.402, 0.6679, 0.6055], ["O", 0.0113, 0.7983, 0.473], ["O", 0.8875, 0.1255, 0.366], ["O", 0.8827, 0.9915, 0.6313], ["La", 0.8114, 0.4815, 0.6583], ["La", 0.8805, 0.9379, 0.4269], ["Zn", 0.9836, 0.3185, 0.1327], ["La", 0.5595, 0.0529, 0.9656], ["La", 0.2414, 0.9102, 0.4202], ["La", 0.9271, 0.8653, 0.7926], ["O", 0.5069, 0.3404, 0.922], ["O", 0.8599, 0.7874, 0.9959], ["O", 0.25, 0.0135, 0.2406], ["Zn", 0.6541, 0.7807, 0.5763], ["La", 0.2045, 0.4372, 0.7662], ["O", 0.239, 0.6288, 0.7095], ["O", 0.2317, 0.5587, 0.9431], ["La", 0.4179, 0.5255, 0.9541], ["O", 0.0442, 0.7104, 0.8339], ["O", 0.2376, 0.7638, 0.2726], ["O", 0.4901, 0.9455, 0.1467], ["O", 0.4221, 0.6827, 0.0869], ["La", 0.2305, 0.2008, 0.0219], ["Zn", 0.0404, 0.0325, 0.6192], ["O", 0.5292, 0.7005, 0.3978], ["O", 0.5137, 0.8177, 0.6597], ["O", 0.8747, 0.3003, 0.7562], ["Zn", 0.4725, 0.8489, 0.8204], ["O", 0.0158, 0.9339, 0.2689], ["O", 0.7919, 0.3226, 0.5308], ["Zn", 0.1298, 0.4811, 0.046], ["Zn", 0.6289, 0.5881, 0.4548], ["Zn", 0.7921, 0.8004, 0.1535], ["O", 0.0208, 0.1578, 0.1024], ["O", 0.6814, 0.1543, 0.8464], ["O", 0.4509, 0.0285, 0.799], ["O", 0.8528, 0.6915, 0.256]]}, "notes_on_the_results": {"known_limit": "Against 12 measured cases on GaN and SiC, ten of this method's conduction edges were within about 0.8 eV, as often high as low. MgO's was about 3 eV too low, and that of an oxide of Al and Ti 1.5 eV too high. So a change in the barrier for electrons between insulators was no better than predicting none. "}, "run_times": ["r²SCAN and HSE06 on the channel's crystal in our DFT code (4 atoms): 11 s on 16 vCPUs (Intel Xeon).", "melt, quench and vibrations of the glass with PET-MAD, 6 runs (108 atoms): 960 to 1,277 s each on 4 vCPUs (Intel Xeon).", "r²SCAN relaxation of the glass in our DFT code, 6 runs (108 atoms): 142 to 634 s each on 16 vCPUs (AMD EPYC).", "levels of the glass in our DFT code, once with HSE06 and twice with dielectric-dependent PBE0, 6 runs (108 atoms): 348 to 656 s each on 16 vCPUs (AMD EPYC, Intel Xeon).", "melt and quench of the insulator on the channel with PET-MAD, 10 runs (285 atoms): 551 to 1,093 s each on 16 vCPUs (Intel Xeon).", "r²SCAN relaxation of the stack in our DFT code, 10 runs (375 atoms): 330 to 702 s each on 16 vCPUs (AMD EPYC, Intel Xeon)."]}